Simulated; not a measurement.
{"formula": "Sr3P6O6N8", "space_group": "P-3", "property": "shifts of the vibrations at Γ with pressure", "method": {"name": "harmonic modes at Γ, from force constants by perturbation theory in r²SCAN, in cells with 2% less and more volume, with the shape and atoms relaxed", "program": "The DFT code, with our own scripts for the modes and their slopes", "known_error": "In our tests on 14 insulators without moments, half of 62 measured slopes, all under 10 cm⁻¹ per GPa, were met within 0.4, and nine in ten within 1.1."}, "notes": ["A Grüneisen parameter is −d ln ν/d ln V, and a slope is that times the frequency over the bulk modulus, both at zero pressure and 0 K.", "In our tests, two codes' Grüneisen parameters differed by up to 0.15 for lines above 170 cm⁻¹, and mostly by up to 0.4 for those from 90 to 150, and none under 90 was compared. For a line near 90 cm⁻¹ that pressure softens fast, they were −5.9 and −4.4.", "Polar modes are taken at their transverse frequencies.", "The remaining notes are on the crystal's structure and ground state.", "The gap in r²SCAN is typically 20 to 30% too narrow, by our tests."], "structure": {"cell": {"a": 7.312, "c": 6.031}, "sites": [["Sr", "1a", 0, 0, 0], ["Sr", "2d", "1/3", "2/3", 0.1158], ["P", "6g", 0.176, 0.3982, 0.6104], ["O", "6g", 0.0739, 0.3641, 0.8387], ["N", "2d", "1/3", "2/3", 0.58], ["N", "6g", 0.0275, 0.3302, 0.3942]], "relaxed_in": "r²SCAN", "starting_structure": "a measured one from the Crystallography Open Database"}, "values": {"highest_mode_slope_cm-1_per_GPa": 2.3, "highest_mode_gruneisen_parameter": 0.17, "least_gruneisen_parameter_of_modes_from_50_cm-1": 0.08, "modes": [{"frequency_cm-1": 75, "symmetry": "Au", "allowed_in": "infrared", "gruneisen_parameter": 1.6, "slope_cm-1_per_GPa": 1.3, "kinetic_energy_and_motion": "Sr 85%"}, {"frequency_cm-1": 95, "symmetry": "Eu", "allowed_in": "infrared", "gruneisen_parameter": 5.1, "slope_cm-1_per_GPa": 5.3, "kinetic_energy_and_motion": "Sr 63%, P 17%"}, {"frequency_cm-1": 101, "symmetry": "Eg", "allowed_in": "Raman", "gruneisen_parameter": 3.4, "slope_cm-1_per_GPa": 3.7, "kinetic_energy_and_motion": "Sr 99%"}, {"frequency_cm-1": 125, "symmetry": "Eu", "allowed_in": "infrared", "gruneisen_parameter": 1.7, "slope_cm-1_per_GPa": 2.3, "kinetic_energy_and_motion": "Sr 92%"}, {"frequency_cm-1": 130, "symmetry": "Ag", "allowed_in": "Raman", "gruneisen_parameter": 2.1, "slope_cm-1_per_GPa": 2.9, "kinetic_energy_and_motion": "Sr 93%"}, {"frequency_cm-1": 169, "symmetry": "Au", "allowed_in": "infrared", "gruneisen_parameter": 2.2, "slope_cm-1_per_GPa": 4.0, "kinetic_energy_and_motion": "Sr 63%, N 17%"}, {"frequency_cm-1": 187, "symmetry": "Ag", "allowed_in": "Raman", "gruneisen_parameter": 1.15, "slope_cm-1_per_GPa": 2.3, "kinetic_energy_and_motion": "P 40%, O 38%, N 16%"}, {"frequency_cm-1": 191, "symmetry": "Eg", "allowed_in": "Raman", "gruneisen_parameter": 0.97, "slope_cm-1_per_GPa": 2.0, "kinetic_energy_and_motion": "O 44%, P 29%, N 26%"}, {"frequency_cm-1": 199, "symmetry": "Au", "allowed_in": "infrared", "gruneisen_parameter": 0.45, "slope_cm-1_per_GPa": 1.0, "kinetic_energy_and_motion": "N 69%"}, {"frequency_cm-1": 227, "symmetry": "Eg", "allowed_in": "Raman", "gruneisen_parameter": 0.92, "slope_cm-1_per_GPa": 2.2, "kinetic_energy_and_motion": "N 45%, P 36%, O 19%"}, {"frequency_cm-1": 235, "symmetry": "Ag", "allowed_in": "Raman", "gruneisen_parameter": 0.81, "slope_cm-1_per_GPa": 2.1, "kinetic_energy_and_motion": "O 51%, N 35%"}, {"frequency_cm-1": 245, "symmetry": "Eu", "allowed_in": "infrared", "gruneisen_parameter": 1.43, "slope_cm-1_per_GPa": 3.8, "kinetic_energy_and_motion": "O 54%, N 25%, P 18%"}, {"frequency_cm-1": 246, "symmetry": "Au", "allowed_in": "infrared", "gruneisen_parameter": 1.49, "slope_cm-1_per_GPa": 4.0, "kinetic_energy_and_motion": "O 67%, N 24%"}, {"frequency_cm-1": 299, "symmetry": "Ag", "allowed_in": "Raman", "gruneisen_parameter": 0.84, "slope_cm-1_per_GPa": 2.7, "kinetic_energy_and_motion": "O 44%, N 30%, P 25%"}, {"frequency_cm-1": 326, "symmetry": "Eg", "allowed_in": "Raman", "gruneisen_parameter": 0.78, "slope_cm-1_per_GPa": 2.8, "kinetic_energy_and_motion": "O 65%, N 24%"}, {"frequency_cm-1": 328, "symmetry": "Eu", "allowed_in": "infrared", "gruneisen_parameter": 1.02, "slope_cm-1_per_GPa": 3.6, "kinetic_energy_and_motion": "O 76%, N 19%"}, {"frequency_cm-1": 345, "symmetry": "Au", "allowed_in": "infrared", "gruneisen_parameter": 0.75, "slope_cm-1_per_GPa": 2.8, "kinetic_energy_and_motion": "O 71%, N 23%"}, {"frequency_cm-1": 372, "symmetry": "Eg", "allowed_in": "Raman", "gruneisen_parameter": 0.35, "slope_cm-1_per_GPa": 1.4, "kinetic_energy_and_motion": "O 57%, P 24%, N 19%"}, {"frequency_cm-1": 391, "symmetry": "Ag", "allowed_in": "Raman", "gruneisen_parameter": 0.37, "slope_cm-1_per_GPa": 1.6, "kinetic_energy_and_motion": "N 38%, O 33%, P 28%"}, {"frequency_cm-1": 403, "symmetry": "Eu", "allowed_in": "infrared", "gruneisen_parameter": 0.3, "slope_cm-1_per_GPa": 1.3, "kinetic_energy_and_motion": "P 39%, N 38%, O 22%"}, {"frequency_cm-1": 445, "symmetry": "Eu", "allowed_in": "infrared", "gruneisen_parameter": 0.28, "slope_cm-1_per_GPa": 1.3, "kinetic_energy_and_motion": "O 39%, P 33%, N 28%"}, {"frequency_cm-1": 459, "symmetry": "Ag", "allowed_in": "Raman", "gruneisen_parameter": 0.49, "slope_cm-1_per_GPa": 2.4, "kinetic_energy_and_motion": "N 39%, O 38%, P 22%"}, {"frequency_cm-1": 467, "symmetry": "Eg", "allowed_in": "Raman", "gruneisen_parameter": 0.29, "slope_cm-1_per_GPa": 1.5, "kinetic_energy_and_motion": "P 56%, O 24%, N 20%"}, {"frequency_cm-1": 502, "symmetry": "Au", "allowed_in": "infrared", "gruneisen_parameter": 0.44, "slope_cm-1_per_GPa": 2.4, "kinetic_energy_and_motion": "N 56%, P 23%, O 21%"}, {"frequency_cm-1": 542, "symmetry": "Eg", "allowed_in": "Raman", "gruneisen_parameter": 0.29, "slope_cm-1_per_GPa": 1.7, "kinetic_energy_and_motion": "N 50%, P 31%, O 19%"}, {"frequency_cm-1": 557, "symmetry": "Eu", "allowed_in": "infrared", "gruneisen_parameter": 0.29, "slope_cm-1_per_GPa": 1.8, "kinetic_energy_and_motion": "P 45%, N 44%"}, {"frequency_cm-1": 579, "symmetry": "Au", "allowed_in": "infrared", "gruneisen_parameter": 0.08, "slope_cm-1_per_GPa": 0.5, "kinetic_energy_and_motion": "N 50%, P 32%, O 18%"}, {"frequency_cm-1": 586, "symmetry": "Ag", "allowed_in": "Raman", "gruneisen_parameter": 0.27, "slope_cm-1_per_GPa": 1.7, "kinetic_energy_and_motion": "N 61%, P 22%, O 17%"}, {"frequency_cm-1": 642, "symmetry": "Au", "allowed_in": "infrared", "gruneisen_parameter": 0.29, "slope_cm-1_per_GPa": 2.0, "kinetic_energy_and_motion": "P 72%, O 19%"}, {"frequency_cm-1": 645, "symmetry": "Ag", "allowed_in": "Raman", "gruneisen_parameter": 0.64, "slope_cm-1_per_GPa": 4.4, "kinetic_energy_and_motion": "N 80%"}, {"frequency_cm-1": 744, "symmetry": "Eu", "allowed_in": "infrared", "gruneisen_parameter": 0.62, "slope_cm-1_per_GPa": 4.9, "kinetic_energy_and_motion": "N 46%, P 39%, O 16%"}, {"frequency_cm-1": 765, "symmetry": "Ag", "allowed_in": "Raman", "gruneisen_parameter": 0.47, "slope_cm-1_per_GPa": 3.9, "kinetic_energy_and_motion": "P 74%, N 18%"}, {"frequency_cm-1": 800, "symmetry": "Eg", "allowed_in": "Raman", "gruneisen_parameter": 0.7, "slope_cm-1_per_GPa": 6.0, "kinetic_energy_and_motion": "N 58%, P 35%; stretches P–N"}, {"frequency_cm-1": 875, "symmetry": "Eu", "allowed_in": "infrared", "gruneisen_parameter": 0.71, "slope_cm-1_per_GPa": 6.7, "kinetic_energy_and_motion": "N 85%; stretches P–N"}, {"frequency_cm-1": 876, "symmetry": "Au", "allowed_in": "infrared", "gruneisen_parameter": 0.56, "slope_cm-1_per_GPa": 5.3, "kinetic_energy_and_motion": "P 53%, N 42%; stretches P–N"}, {"frequency_cm-1": 931, "symmetry": "Eg", "allowed_in": "Raman", "gruneisen_parameter": 0.56, "slope_cm-1_per_GPa": 5.6, "kinetic_energy_and_motion": "N 71%, P 21%; stretches P–N"}, {"frequency_cm-1": 1036, "symmetry": "Au", "allowed_in": "infrared", "gruneisen_parameter": 0.42, "slope_cm-1_per_GPa": 4.7, "kinetic_energy_and_motion": "O 59%, P 39%; stretches P–O"}, {"frequency_cm-1": 1052, "symmetry": "Eg", "allowed_in": "Raman", "gruneisen_parameter": 0.44, "slope_cm-1_per_GPa": 5.0, "kinetic_energy_and_motion": "O 55%, P 39%; stretches P–O"}, {"frequency_cm-1": 1065, "symmetry": "Eu", "allowed_in": "infrared", "gruneisen_parameter": 0.43, "slope_cm-1_per_GPa": 4.9, "kinetic_energy_and_motion": "O 55%, P 43%; stretches P–O"}, {"frequency_cm-1": 1098, "symmetry": "Ag", "allowed_in": "Raman", "gruneisen_parameter": 0.37, "slope_cm-1_per_GPa": 4.4, "kinetic_energy_and_motion": "O 60%, P 40%; stretches P–O"}, {"frequency_cm-1": 1134, "symmetry": "Ag", "allowed_in": "Raman", "gruneisen_parameter": 0.27, "slope_cm-1_per_GPa": 3.4, "kinetic_energy_and_motion": "N 80%, P 19%; stretches P–N"}, {"frequency_cm-1": 1179, "symmetry": "Eu", "allowed_in": "infrared", "gruneisen_parameter": 0.25, "slope_cm-1_per_GPa": 3.1, "kinetic_energy_and_motion": "N 83%, P 17%; stretches P–N"}, {"frequency_cm-1": 1195, "symmetry": "Eg", "allowed_in": "Raman", "gruneisen_parameter": 0.23, "slope_cm-1_per_GPa": 3.0, "kinetic_energy_and_motion": "N 81%, P 18%; stretches P–N"}, {"frequency_cm-1": 1234, "symmetry": "Au", "allowed_in": "infrared", "gruneisen_parameter": 0.17, "slope_cm-1_per_GPa": 2.3, "kinetic_energy_and_motion": "N 84%, P 16%; stretches P–N"}], "bulk_modulus_GPa": 93, "percent_change_of_axes_for_1_percent_of_volume": {"a": 0.25, "c": 0.49}}, "ground_state": {"method": "r²SCAN", "program": "dft", "energy_above_hull_meV_per_atom": 0, "magnetic_order": "none"}, "notes_on_the_results": {"notes": ["A separate calculation of its harmonic spectrum, by frozen waves, found no imaginary mode at its own wavevectors."]}, "run_times": {"this_property": ["r²SCAN relaxation in a fixed cell, 5 runs (23 atoms, 150 k-points): from 9 s (2 steps) to 19 s (6 steps) on 16 vCPUs (AMD EPYC), summing to 67 s.", "r²SCAN DFPT Γ-point phonons with their ground state, 3 runs (23 atoms, 4×4×4 k-mesh): 31 to 32 s each on 16 vCPUs (AMD EPYC), summing to 95 s.", "Together these used 43 vCPU-minutes."]}}